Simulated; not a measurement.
{"formula": "Ca2Au3In4", "space_group": "Pnma", "property": "relaxed structure and formation energy", "method": {"name": "r²SCAN", "program": "our DFT code", "known_error": "On alloys and other crystals with few anions or none in our tests, it missed measured formation enthalpies by 0.05 eV per atom and volumes by 1.5% on average. Its competing phases and elements may have used any of our builds. Put on one zero, their energies agreed within 0.13 meV per atom in nine of ten, but about one magnetic run in fifty ended in another state."}, "notes": ["A learned potential took the relaxation's first steps, and DFT finished it. No distortion of lower symmetry was looked for, except any that an order of spins or orbitals brings, so the crystal may be unstable against one.", "The values with spin–orbit coupling rest on a further run, with no atom moved. All the others leave it out. In our tests on six compounds, our DFT code and VASP differed by 0.01 eV per atom on average in the coupling's effect on the formation energy.", "The hull is built from a list of measured and predicted phases of these elements, in the same method. Most of those were relaxed by a learned potential and then loosely by DFT, which in a few left the potential's cell as it was.", "In our tests the cohesive energies of 22 transition metals missed by 0.4 eV per atom on average, and a compound carries its elements' errors in proportion.", "The states at the Fermi level are averaged over about 0.1 eV.", "A label such as Ca1 counts that element's sites, in the structure's order.", "The formation energy is relative to fcc Ca, fcc Au and tetragonal In.", "Our list of phases has no other structure of this formula, so none was compared."], "structure": {"cell": {"a": 14.773, "b": 4.475, "c": 12.754}, "sites": [["Ca", "4c", 0.018, 0.25, 0.2133], ["Ca", "4c", 0.2905, 0.25, 0.0845], ["Au", "4c", 0.1211, 0.25, 0.4168], ["Au", "4c", 0.1308, 0.25, 0.7471], ["Au", "4c", 0.3761, 0.25, 0.578], ["In", "4c", 0.0051, 0.25, 0.5872], ["In", "4c", 0.0719, 0.25, 0.9603], ["In", "4c", 0.3026, 0.25, 0.3686], ["In", "4c", 0.3208, 0.25, 0.7828]], "relaxed_in": "r²SCAN", "before_relaxation": {"source": "a measured one from the Crystallography Open Database", "space_group": "Pnma", "cell": {"a": 14.636, "b": 4.432, "c": 12.723}, "sites": [["Ca", "4c", 0.0195, 0.25, 0.2131], ["Ca", "4c", 0.291, 0.25, 0.0841], ["Au", "4c", 0.1222, 0.25, 0.4173], ["Au", "4c", 0.1292, 0.25, 0.7463], ["Au", "4c", 0.3746, 0.25, 0.5797], ["In", "4c", 0.0047, 0.25, 0.5865], ["In", "4c", 0.0712, 0.25, 0.9605], ["In", "4c", 0.3041, 0.25, 0.3694], ["In", "4c", 0.3192, 0.25, 0.7838]]}}, "values": {"formation_energy_eV_per_atom": -0.627, "energy_above_hull_meV_per_atom": 0, "cohesive_energy_eV_per_atom": 3.3, "band_gap_eV": 0.0, "states_at_fermi_level_per_eV_per_atom": 0.4, "unenhanced_sommerfeld_coefficient_mJ_per_K2_per_mol_of_atoms": 0.95, "density_g_per_cm3": 8.9, "volume_Å3_per_atom": 23.42, "magnetic_order": "none", "formation_energy_with_spin_orbit_eV_per_atom": -0.642, "band_gap_with_spin_orbit_eV": 0.0, "states_at_fermi_level_with_spin_orbit_per_eV_per_atom": 0.4, "dimensions_of_bonding": 3, "is_polar": false, "nearest_neighbours_Å": {"Au–In": 2.74, "Ca–Au": 3.01}, "neighbours": {"Ca1": "5 Au (1 at 3.01, 2 at 3.18 and 2 at 3.23 Å) and 8 In at 3.32 to 3.42 Å", "Ca2": "6 Au (2 at 3.26, 2 at 3.33 and 2 at 3.36 Å) and 10 In at 3.60 to 3.87 Å", "Au1": "6 In at 2.75 to 2.94 Å and 3 Ca (1 at 3.01 and 2 at 3.36 Å)", "Au2 and Au3": "5 In at 2.74 to 2.93 Å and 4 Ca at 3.18 to 3.33 Å", "In1": "4 Au (1 at 2.76, 1 at 2.77 and 2 at 2.91 Å), 3 In (2 at 3.16 and 1 at 3.19 Å) and 5 Ca (2 at 3.40, 2 at 3.76 and 1 at 3.85 Å) [distorted cuboctahedron]", "In2 and In3": "4 Au at 2.75 to 2.93 Å, 4 In at 3.09 to 3.25 Å and 4 Ca at 3.32 to 3.81 Å [distorted cuboctahedron]", "In4": "4 Au (1 at 2.74, 1 at 2.84 and 2 at 2.94 Å), 3 In (2 at 3.09 and 1 at 3.19 Å) and 5 Ca (2 at 3.39, 2 at 3.76 and 1 at 3.87 Å)"}, "lowest_mixture_of_other_formulas": [{"formula": "Ca2Au3In5", "space_group": "Cmc2_1", "share_of_atoms": 0.76, "formation_energy_eV_per_atom": -0.583, "structure_is_from": "Alexandria"}, {"formula": "CaAuIn", "space_group": "Pnma", "share_of_atoms": 0.14, "formation_energy_eV_per_atom": -0.765, "structure_is_from": "the Materials Project"}, {"formula": "Ca4Au10In3", "space_group": "Cmce", "share_of_atoms": 0.099, "formation_energy_eV_per_atom": -0.668, "structure_is_from": "the Materials Project"}], "energy_above_that_mixture_meV_per_atom": -10}, "measured": ["Measured at an unlisted temperature: a = 14.636 Å, b = 4.432 Å and c = 12.723 Å (Hoffmann and Pöttgen, Zeitschrift für anorganische und allgemeine Chemie, 1999; COD 1510482). The relaxed volume is 2.2% larger. In the measured cell, the relaxed fractional coordinates put every atom within 0.04 Å of its measured place.", "Measured: volume 22.93 Å³/atom (diffraction)."], "notes_on_the_results": {"notes": ["The relaxed crystal is itself among the listed phases, one from the Materials Project, and the Materials Project or the COD lists a sample in its space group.", "No lower state came from starting with parallel spins."]}, "run_times": {"relaxation_and_ground_state": ["The learned potential PET-MAD, first guess at the structure, which DFT may not use (36 atoms): 12 s on 4 vCPUs (AMD EPYC).", "Our DFT code, r²SCAN single point, 5 runs (36 atoms): from 10 s (48 k-points, light settings) to 52 s (108 k-points) on 16 vCPUs (AMD EPYC), summing to 2.7 min.", "Our DFT code, r²SCAN relaxation (36 atoms, 60 k-points, 4 steps): 48 s on 16 vCPUs (AMD EPYC).", "Our DFT code, r²SCAN single point with band energies (36 atoms, 81 k-points, bands at 87 k-points): 93 s on 16 vCPUs (AMD EPYC).", "Our DFT code, r²SCAN single point with density of states (36 atoms, 24 k-points, 192-point k-mesh for the density of states): 40 s on 16 vCPUs (Intel Xeon).", "Our DFT code, r²SCAN+SOC single point with density of states (36 atoms, 24 k-points, 192-point k-mesh for the density of states): 3.1 min on 16 vCPUs (AMD EPYC).", "Together these used 2.4 vCPU-hours."]}}